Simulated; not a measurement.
{"material": "amorphous Al₆₅Hf₃₀Ta₅ oxide", "family": "amorphous high-κ oxides", "design": {"base": "Al", "second": "Ta", "second_percent": 5, "third": "Hf", "third_percent": 30, "fourth": null, "fourth_percent": 0, "nitrogen": 0}, "nominal_atomic_percent": {"Al": 24.07, "Hf": 11.11, "O": 62.96, "Ta": 1.85}, "method": "One cell of this glass, which learned potentials quenched from the melt and DFT then relaxed. One cell's values scatter about the glass's. Springs kept the hot anions from pairing. So fast a quench leaves more disorder than a real glass has, and the composition may really crystallise or unmix. VASP then calculated the cells in r²SCAN+rVV10 at one k-point, without spin. A cell counts as relaxed if no force is over 0.15 eV/Å. A learned potential proposes how the ions follow a strain or a field, and directions in which it slides are pinned. That can leave one cell's modulus a fifth too high. The moduli are Voigt's averages, an upper bound. Neighbours are counted within 1.32 times the cation's usual distance to its three nearest anions, and their means are over the cations. The mean bond length averages each kind of bond's median. The formation energy is from the elements' crystals and molecules, whose runs had their own cutoff and k-meshes, with no correction. The electrons' responses are plain r²SCAN's. The spectrum is of independent electrons on a finer mesh, with the empty bands raised by HSE06's shift. Tauc's line is fitted where α is 30,000 to 200,000 per cm, and no gap is given where it ends well below the cells' lowest transitions. The index is at 633 nm, from ε∞ in a finite field, with that spectrum's dispersion.", "check_against_measurements": {"summary": "Against measurements on dense films and bulk glasses of oxides and oxynitrides, this method's mean error, and its root-mean-square error in a change, were: density 1% low and 5% (45 cases); Young's modulus 18% low and 21% (29 cases); index 1% high and 3% (34 cases); dielectric constant κ 3% low and 37% (76 cases); Tauc gap 13% low and 23% (31 cases, and 1 with no value). Over amorphous materials of all sorts, they were 1% high and 2% for 50 bond lengths, and 1% high and 13% for 53 coordination numbers. No formation energy or thermal conductivity was compared.", "properties": {"density": {"bar": "met", "least_change_taken_as_resolved": "12%"}, "Young's modulus": {"bar": "missed, with an error in a change of 21% (23% among films), against a bar of 11% and 64% for predicting no change", "least_change_taken_as_resolved": "26%"}, "refractive index": {"bar": "missed, with an error in a change of 4.1% among films, against a bar of 3.5% and 19% for predicting no change", "least_change_taken_as_resolved": "7%"}, "dielectric constant κ": {"bar": "missed, with an error in a change of 37% (45% among films), against a bar of 15% and 90% for predicting no change", "least_change_taken_as_resolved": "57%"}, "Tauc gap": {"bar": "missed, with an error in a change of 23%, against a bar of 9% and 39% for predicting no change", "least_change_taken_as_resolved": "26%"}, "mean bond length": {"bar": "missed, with an error in a change of 2.7% among films, against a bar of 2% and 22% for predicting no change", "least_change_taken_as_resolved": "4%"}, "mean coordination number": {"bar": "missed, with an error in a change of 13% (15% among films), against a bar of 10% and 69% for predicting no change", "least_change_taken_as_resolved": "17%"}}}, "atoms_in_the_cell": {"Al": 24, "Hf": 11, "O": 63, "Ta": 2}, "density_g_per_cm3": 5.797, "youngs_modulus_gpa": 143.038, "mean_coordination": 5.27, "mean_bond_length_angstrom": 1.924, "formation_energy_ev_per_atom": -3.375, "static_dielectric_constant": 13.2, "refractive_index": 1.853, "tauc_gap_ev": 5.671, "bulk_modulus_gpa": 91.996, "shear_modulus_gpa": 57.636, "electronic_dielectric_constant": 3.357, "hse06_gap_between_levels_at_gamma_ev": 5.287, "failures": [], "structure_from_the_learned_potential": {"cubic_cell_side_angstrom": 10.467, "positions_angstrom": {"Al": [[10.286, 4.506, 9.036], [4.779, 6.675, 7.453], [0.661, 0.692, 6.273], [8.901, 3.211, 1.294], [6.527, 4.859, 5.759], [9.593, 5.686, 6.686], [3.667, 5.057, 5.367], [5.388, 2.997, 4.061], [1.425, 0.207, 9.035], [0.188, 0.973, 3.059], [8.544, 6.028, 0.545], [9.017, 9.473, 4.163], [2.24, 6.284, 2.879], [7.141, 4.71, 8.61], [5.471, 5.981, 3.41], [0.982, 6.413, 0.675], [7.043, 9.524, 10.057], [8.503, 2.333, 4.987], [0.59, 3.479, 4.972], [0.471, 2.037, 0.236], [2.168, 4.566, 7.486], [6.978, 7.999, 2.168], [3.553, 2.369, 6.147], [4.2, 10.4, 10.139]], "Hf": [[3.632, 9.379, 2.924], [0.837, 7.788, 5.262], [6.934, 0.809, 2.485], [3.725, 9.773, 6.77], [9.79, 9.21, 0.786], [9.062, 9.182, 7.389], [4.46, 7.178, 0.489], [6.106, 8.311, 4.985], [3.013, 2.052, 2.54], [5.909, 3.977, 0.85], [9.098, 5.788, 3.703]], "O": [[6.559, 3.056, 9.066], [2.712, 6.379, 1.168], [7.932, 0.522, 7.641], [4.878, 3.781, 5.727], [9.695, 3.212, 10.132], [4.801, 3.13, 2.316], [6.247, 8.262, 0.549], [8.568, 7.545, 1.406], [0.346, 5.704, 5.081], [8.756, 4.999, 8.142], [8.465, 8.826, 9.253], [10.445, 9.749, 5.386], [9.596, 7.741, 4.118], [2.231, 7.878, 3.675], [0.425, 4.594, 7.322], [3.882, 2.038, 4.37], [3.779, 1.568, 0.176], [0.247, 10.317, 7.802], [3.331, 3.166, 7.86], [2.278, 3.826, 5.694], [5.507, 5.764, 1.645], [2.136, 0.261, 2.655], [1.743, 4.648, 9.334], [5.072, 7.84, 2.948], [9.381, 3.726, 4.223], [4.388, 7.043, 9.095], [7.163, 6.847, 3.534], [4.531, 9.602, 4.804], [8.574, 4.839, 1.869], [7.915, 10.336, 0.888], [4.949, 1.204, 6.872], [2.4, 0.934, 6.332], [5.285, 6.355, 5.27], [4.362, 4.314, 10.174], [5.801, 0.078, 9.352], [9.985, 1.946, 1.754], [1.248, 2.34, 3.706], [6.099, 5.454, 7.453], [0.775, 8.072, 0.261], [10.212, 2.148, 5.955], [2.287, 8.568, 6.407], [10.077, 5.82, 10.216], [3.248, 5.868, 6.887], [7.851, 9.042, 5.743], [10.013, 7.428, 6.968], [7.368, 2.942, 6.423], [7.289, 2.522, 1.344], [8.992, 0.896, 3.98], [8.173, 5.622, 5.614], [6.803, 1.928, 4.165], [7.14, 5.359, 10.217], [6.368, 4.49, 3.946], [3.067, 10.092, 8.78], [0.487, 0.24, 0.054], [3.738, 9.095, 0.824], [5.257, 8.338, 6.91], [5.013, 0.378, 2.343], [7.285, 9.377, 3.315], [1.421, 1.974, 9.129], [0.576, 5.895, 2.401], [10.137, 9.753, 2.643], [1.871, 2.983, 1.015], [3.542, 5.399, 3.661]], "Ta": [[2.97, 3.126, 9.775], [6.576, 1.724, 7.7]]}}, "structure_relaxed_by_dft": {"cubic_cell_side_angstrom": 10.447, "positions_angstrom": {"Al": [[10.249, 4.489, 9.021], [4.775, 6.682, 7.412], [0.652, 0.707, 6.263], [8.892, 3.187, 1.315], [6.525, 4.83, 5.755], [9.57, 5.659, 6.67], [3.654, 5.057, 5.36], [5.375, 2.993, 4.061], [1.429, 0.213, 9.012], [0.212, 0.956, 3.062], [8.509, 6.027, 0.53], [9.001, 9.447, 4.155], [2.214, 6.246, 2.858], [7.109, 4.695, 8.591], [5.447, 5.973, 3.412], [1.001, 6.361, 0.615], [7.045, 9.51, 10.037], [8.486, 2.331, 4.975], [0.587, 3.501, 4.946], [0.479, 2.027, 0.242], [2.171, 4.575, 7.496], [6.951, 7.973, 2.165], [3.537, 2.381, 6.148], [4.198, 10.375, 10.117]], "Hf": [[3.599, 9.338, 2.915], [0.834, 7.753, 5.254], [6.905, 0.797, 2.487], [3.722, 9.767, 6.743], [9.786, 9.177, 0.785], [9.063, 9.158, 7.367], [4.464, 7.149, 0.467], [6.097, 8.3, 4.963], [3.035, 2.031, 2.546], [5.927, 3.979, 0.86], [9.06, 5.778, 3.666]], "O": [[6.547, 3.05, 9.074], [2.72, 6.364, 1.164], [7.925, 0.512, 7.602], [4.864, 3.78, 5.717], [9.679, 3.199, 10.127], [4.792, 3.145, 2.318], [6.239, 8.255, 0.546], [8.55, 7.522, 1.424], [0.353, 5.651, 5.056], [8.724, 4.949, 8.109], [8.463, 8.806, 9.234], [10.428, 9.724, 5.385], [9.586, 7.714, 4.11], [2.218, 7.838, 3.657], [0.435, 4.603, 7.33], [3.879, 2.031, 4.377], [3.792, 1.568, 0.182], [0.245, 10.307, 7.789], [3.33, 3.182, 7.866], [2.276, 3.82, 5.702], [5.52, 5.768, 1.652], [2.106, 0.248, 2.672], [1.737, 4.673, 9.362], [5.067, 7.827, 2.944], [9.349, 3.714, 4.175], [4.379, 7.058, 9.05], [7.145, 6.836, 3.544], [4.499, 9.583, 4.784], [8.503, 4.822, 1.839], [7.912, 10.313, 0.893], [4.935, 1.217, 6.863], [2.389, 0.946, 6.326], [5.26, 6.352, 5.269], [4.371, 4.338, 10.169], [5.805, 0.09, 9.332], [9.983, 1.928, 1.761], [1.255, 2.347, 3.702], [6.083, 5.449, 7.433], [0.786, 8.034, 0.243], [10.182, 2.167, 5.942], [2.273, 8.572, 6.381], [10.026, 5.817, 10.171], [3.235, 5.876, 6.874], [7.852, 9.013, 5.718], [10.0, 7.394, 6.952], [7.34, 2.952, 6.413], [7.279, 2.498, 1.354], [8.975, 0.885, 3.983], [8.161, 5.604, 5.594], [6.786, 1.919, 4.162], [7.097, 5.393, 10.174], [6.357, 4.486, 3.942], [3.072, 10.079, 8.76], [0.501, 0.234, 0.056], [3.743, 9.07, 0.822], [5.264, 8.347, 6.892], [4.96, 0.406, 2.358], [7.263, 9.356, 3.305], [1.431, 1.983, 9.116], [0.56, 5.854, 2.354], [10.119, 9.718, 2.646], [1.876, 2.97, 1.029], [3.537, 5.392, 3.65]], "Ta": [[2.978, 3.137, 9.788], [6.564, 1.713, 7.702]]}}, "run_times": ["melt and quench on the learned potential PET-MAD-S 1.6 (with VASP's single points, to correct its pressure), 6 runs (100 to 102 atoms): 4,837 to 5,953 s each on 4 vCPUs (AMD EPYC).", "r²SCAN+rVV10 relaxation in VASP, 6 runs (100 to 102 atoms): 247 to 517 s each on 16 vCPUs (AMD EPYC).", "r²SCAN response to a field in VASP, 4 runs (100 atoms): 890 to 1,333 s each on 16 vCPUs (AMD EPYC, Intel Xeon).", "r²SCAN+rVV10 force constants in VASP, 4 runs (100 atoms): 441 to 698 s each on 16 vCPUs (AMD EPYC).", "r²SCAN+rVV10 elastic constants in VASP, 6 runs (100 to 102 atoms): 826 to 1,442 s each on 16 vCPUs (AMD EPYC).", "HSE06 levels in VASP, 4 runs (100 atoms): 123 to 255 s each on 16 vCPUs (AMD EPYC).", "r²SCAN optical spectrum in VASP, 4 runs (100 atoms): 456 to 961 s each on 16 vCPUs (AMD EPYC, Intel Xeon)."]}